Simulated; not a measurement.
{"material": "P4/mmm MnPd(001) on R32 Ni₃Se₂(10-11)", "family": "joints between two conductors", "design": {"substrate": "Ni3Se2", "film": "MnPd", "fit": 1}, "method": "One abrupt interface between two stoichiometric slabs in vacuum, at 0 K, with the film strained to the substrate. Indices are on the axes of each space group's standard setting. Each crystal was relaxed beforehand in r²SCAN+rVV10 in VASP. The learned potential PET-MAD ranked its faces and endings, and with D3 chose the arrangement, and but for magnetic metals and some other magnets set the film's thinning and inner displacements and each slab's far face, which DFT holds as they are. r²SCAN+rVV10 in our DFT code (PAW, 480 eV, dipole correction) relaxed up to 6 Å on each side of the interface, and the same atoms of each slab alone, for up to three pairs of endings. The values are those of the pair with the highest work of separation less the cost of its two cuts, which is the potential's less what the bare slabs gain in DFT.", "check_against_measurements": {"summary": "The works were compared with published values for 30 pairs. The 6 pairs of solid elements, whose values rest on estimated surface energies, were 0.27 J/m² off (root mean square), but the 24 of a metal on a carbide, nitride or boride, mostly measured as liquid drops and then raised by 28% (the median by which the solid metals' calculated surface energies exceed their liquids' measured surface tensions), were 1.3 J/m² too high on average, and their differences hardly beat predicting none (1.15 against 1.26 J/m²). The work functions of 41 faces, nearly all of elements, were 0.31 eV off, and 0.11 eV too low on average. Works between other compounds, and the distance, are unchecked. About a fifth of the library was added after this comparison: most of its magnets, ordered alloys and semimetals, every crystal of over 24 atoms, and those with Pr, Nd or a noble gas.", "properties": {"work of separation": {"bar": "missed, with an error in a change of 1.18 J/m², against a bar of 0.45 and 1.44 for predicting no change", "least_change_taken_as_resolved": "1.45 J/m²"}, "contact potential": {"bar": "missed, with an error in a change of 0.41 eV, against a bar of 0.30 and 0.82 for predicting no change", "least_change_taken_as_resolved": "0.45 eV"}}}, "warnings": ["r²SCAN often makes a magnetic metal's moments too large, as it may MnPd's.", "Nothing tests how far the two crystals would react in time, or whether this interface could be grown. Other faces, endings or oxygen contents can give very different values."], "substrate": {"formula": "Ni3Se2", "space_group": "R32", "lattice_lengths_A": [5.96, 5.96, 7.173], "face": "(10-11)", "cells_in_the_ending": 1, "outer_planes_before_relaxing": "NiSe, Ni at 1.1 Å, NiSe at 2.1 Å", "on_the_relaxed_bare_face": "each element's outermost atom lies at a depth of 0.0 Å for Se and 0.3 Å for Ni", "bare_work_function_eV": 4.63}, "film": {"formula": "MnPd", "space_group": "P4/mmm", "lattice_lengths_A": [2.842, 2.842, 3.6], "face": "(001)", "cells_in_the_ending": 1, "outer_planes_before_relaxing": "Mn₂, Pd₂ at 1.8 Å", "on_the_relaxed_bare_face": "each element's outermost atom lies at a depth of 0.0 Å for Mn and 1.7 Å for Pd", "note": "The lattice lengths are the unstrained crystal's, and the bare levels the strained film's.", "bare_work_function_eV": 4.22}, "fit": "1 cell of MnPd(001) on 1 of Ni₃Se₂(10-11), with [1-10] along [1-10-1], in 17.6 Å² and 31 atoms; the film is strained by +4.9% and +3.7% in the plane and −4.7% along its normal", "values": {"work_of_separation_J_per_m2": 2.34, "shortest_distance_across_A": 2.46, "contact_potential_eV": -0.4}, "standard_errors": {}, "definitions": {"work_of_separation_J_per_m2": "The energy to part the interface into two relaxed slabs, with the film still strained.", "shortest_distance_across_A": "The shortest distance between an atom of the substrate and one of the film.", "contact_potential_eV": "The film's work function less the substrate's, on the bare faces that join."}, "search": ["the learned potential PET-MAD, with D3's dispersion, relaxed 32 placings of 2 pairs of endings, and has a work of separation of 4.61 J/m² for this one", "Ni₃Se₂ ends, before relaxing and in one cell of its face, in NiSe, Ni at 1.1 Å, NiSe at 2.1 Å", "MnPd ends, before relaxing and in one cell of its face, in Mn₂, Pd₂ at 1.8 Å", "the potential has no spin, and was given V in place of Mn", "in the search, magnetic MnPd kept its bulk's structure throughout"], "other_endings": [], "bonding": "shortest distance across 2.46 Å (Mn–Se, the film's atom first); contacts within 1.17 times their covalent radii and 0.7 Å of both atoms' shortest: Mn–Se 17.1 per nm² at 2.46–2.94 Å, Mn–Ni 28.5 per nm² at 2.55–2.95 Å", "magnetism": ["bulk MnPd is antiferromagnetic, with 4.1 µB on Mn, which came lowest from 6 collinear starts in VASP's r²SCAN before it was relaxed, by 89 meV for each magnetic atom; longer and non-collinear orders weren't tried, and the real crystal's may differ", "in our DFT code's spheres, which differ from VASP's, its magnetic atoms nearest the interface have 3.9 to 4.1 µB on Mn, against 4.4 µB on Mn at the bare face; inside the slab they have 4.2 µB on Mn", "MnPd's cells are counted as magnetic ones, and its slab's moments needn't cancel", "with spins started as in the bulk, the joined cell has 0.0 µB, and its parts 0.0"], "moments_of_the_structures_atoms_bohr_magnetons": [0.0, 0.01, 0.0, -0.01, -0.0, -0.0, -0.0, -0.02, -0.01, -0.0, 0.0, 0.01, 0.04, -0.03, 0.0, 0.0, 0.0, 4.17, -4.17, 0.0, 0.0, 4.2, -4.19, 0.0, 0.0, 4.17, -4.16, 0.02, 0.03, 3.93, -4.1], "structure": {"cell_A": [[4.19, 0.0, 0.0], [-0.048, 4.19, 0.0], [0.0, 0.0, 38.4]], "symbols": "Se Ni Ni Ni Se Se Ni Ni Ni Se Se Ni Ni Ni Se Pd Pd Mn Mn Pd Pd Mn Mn Pd Pd Mn Mn Pd Pd Mn Mn", "substrate_atoms": 15, "positions_from_the_learned_potential_A": [[0.95, 0.86, 7.12], [0.01, 2.94, 7.43], [3.05, 0.89, 8.26], [0.93, 4.16, 9.36], [2.98, 3.0, 9.38], [1.02, 1.04, 11.41], [4.1, 3.1, 11.44], [3.09, 0.99, 12.48], [0.95, 4.14, 13.5], [3.03, 3.07, 13.56], [1.06, 1.06, 15.55], [4.14, 3.13, 15.64], [3.12, 1.02, 16.67], [1.02, 0.98, 17.98], [3.12, 3.1, 17.81], [3.08, 3.08, 31.28], [1.01, 0.98, 31.28], [3.11, 0.98, 29.57], [0.99, 3.08, 29.57], [3.08, 3.08, 27.85], [1.01, 0.98, 27.85], [3.11, 0.98, 26.14], [0.99, 3.08, 26.14], [3.08, 3.08, 24.42], [1.01, 0.98, 24.42], [3.11, 0.98, 22.7], [0.99, 3.08, 22.7], [3.08, 3.08, 20.99], [1.01, 0.98, 20.99], [3.11, 0.98, 19.27], [0.99, 3.08, 19.27]], "relaxed_positions_A": [[0.95, 0.86, 7.12], [0.01, 2.94, 7.43], [3.05, 0.89, 8.26], [0.93, 4.16, 9.36], [2.98, 3.0, 9.38], [1.02, 1.04, 11.41], [4.1, 3.1, 11.44], [3.09, 0.99, 12.48], [0.95, 4.16, 13.51], [3.04, 3.08, 13.55], [1.06, 1.05, 15.6], [4.16, 3.14, 15.62], [3.13, 1.01, 16.72], [1.03, 0.1, 17.91], [3.07, 3.07, 17.67], [3.02, 2.38, 31.56], [0.94, 0.28, 31.56], [3.04, 0.28, 29.84], [0.92, 2.38, 29.84], [3.02, 2.38, 28.13], [0.94, 0.28, 28.13], [3.04, 0.28, 26.41], [0.92, 2.38, 26.41], [3.02, 2.38, 24.7], [0.94, 0.28, 24.7], [3.05, 0.29, 22.98], [0.91, 2.37, 22.98], [3.0, 2.4, 21.31], [0.95, 0.26, 21.23], [3.05, 0.4, 19.6], [0.9, 2.3, 19.5]], "largest_force_eV_per_A": 0.077}, "run_times": ["structure search with the learned potential PET-MAD and D3 (31 atoms): 86 s on 16 vCPUs (AMD EPYC).", "r²SCAN+rVV10 relaxation of a slab in our DFT code, 3 runs (15 to 31 atoms): 29 to 406 s each on 16 vCPUs (AMD EPYC, Intel Xeon).", "r²SCAN+rVV10 single point of a slab in our DFT code, 3 runs (15 to 31 atoms): 13 to 114 s each on 16 vCPUs (AMD EPYC)."]}